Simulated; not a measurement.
{"formula": "LaAg5S4", "space_group": "C2/m", "property": "infrared spectrum", "method": {"name": "r²SCAN, from the harmonic vibrations at Γ and the Born charges", "program": "dft", "known_error": "In our tests of r²SCAN on 200 measured infrared and Raman lines of 41 crystals, half of the frequencies were within 1.6% and nine in ten within 7%, soft ones worst, but no intensity was compared with a measurement."}, "notes": ["By symmetry, the optical modes are 6Ag + 6Bg, seen in Raman spectra alone; and 6Au + 9Bu, seen in infrared spectra alone.", "Only a few kinds of bond are examined in naming a mode's motion, so it may also stretch others.", "The lines are at their harmonic, transverse frequencies, and a negative one is imaginary. Stability away from Γ wasn't calculated. Intensities are areas, averaged over directions and for a mole of the formula as it's written. A relative one has the largest as 100, and is null where symmetry forbids the line. Brackets give the direction of the field that is absorbed. Only the main shares of the kinetic energy are given.", "The remaining notes are on the crystal's structure and ground state.", "r²SCAN puts Cu's and Ag's filled d levels too high, so such a compound's gap is typically 0.6 to 1.1 eV too narrow, and can close."], "caution": "Some of these results are doubtful; see the notes after them.", "values": {"infrared_active_lines": 15, "strongest_line_cm-1": null, "as_calculated_for_the_unstable_structure": {"strongest_line_cm-1": 194, "its_intensity_km_per_mol": 817, "total_intensity_km_per_mol": 2861, "highest_polar_longitudinal_frequency_cm-1": 293, "lines": [{"frequency_cm-1": -32, "symmetry": "Bu (⊥ b)", "relative_intensity": 24, "raman_active": false, "kinetic_energy": "Ag 44%, La 28%, S 28%"}, {"frequency_cm-1": -21, "symmetry": "Bu (⊥ b)", "relative_intensity": 2, "raman_active": false, "kinetic_energy": "Ag 92%"}, {"frequency_cm-1": 22, "symmetry": "Bg", "relative_intensity": null, "raman_active": true, "kinetic_energy": "Ag 96%"}, {"frequency_cm-1": 25, "symmetry": "Au (∥ b)", "relative_intensity": 0, "raman_active": false, "kinetic_energy": "Ag 94%"}, {"frequency_cm-1": 31, "symmetry": "Bu (⊥ b)", "relative_intensity": 2, "raman_active": false, "kinetic_energy": "Ag 62%, La 22%, S 15%"}, {"frequency_cm-1": 37, "symmetry": "Au (∥ b)", "relative_intensity": 0, "raman_active": false, "kinetic_energy": "Ag 96%"}, {"frequency_cm-1": 39, "symmetry": "Bg", "relative_intensity": null, "raman_active": true, "kinetic_energy": "Ag 91%"}, {"frequency_cm-1": 44, "symmetry": "Ag", "relative_intensity": null, "raman_active": true, "kinetic_energy": "Ag 98%"}, {"frequency_cm-1": 58, "symmetry": "Au (∥ b)", "relative_intensity": 0, "raman_active": false, "kinetic_energy": "Ag 69%, La 29%"}, {"frequency_cm-1": 75, "symmetry": "Bu (⊥ b)", "relative_intensity": 7, "raman_active": false, "kinetic_energy": "Ag 66%, S 17%, La 17%"}, {"frequency_cm-1": 83, "symmetry": "Ag", "relative_intensity": null, "raman_active": true, "kinetic_energy": "Ag 100%"}, {"frequency_cm-1": 88, "symmetry": "Bg", "relative_intensity": null, "raman_active": true, "kinetic_energy": "Ag 87%"}, {"frequency_cm-1": 108, "symmetry": "Au (∥ b)", "relative_intensity": 0, "raman_active": false, "kinetic_energy": "Ag 62%, La 37%"}, {"frequency_cm-1": 115, "symmetry": "Bu (⊥ b)", "relative_intensity": 15, "raman_active": false, "kinetic_energy": "S 54%, Ag 27%, La 19%", "motion": "stretches Ag–S"}, {"frequency_cm-1": 119, "symmetry": "Ag", "relative_intensity": null, "raman_active": true, "kinetic_energy": "Ag 98%"}, {"frequency_cm-1": 119, "symmetry": "Bu (⊥ b)", "relative_intensity": 51, "raman_active": false, "kinetic_energy": "Ag 39%, La 34%, S 27%"}, {"frequency_cm-1": 172, "symmetry": "Bg", "relative_intensity": null, "raman_active": true, "kinetic_energy": "S 89%", "motion": "stretches Ag–S"}, {"frequency_cm-1": 182, "symmetry": "Bu (⊥ b)", "relative_intensity": 45, "raman_active": false, "kinetic_energy": "S 61%, La 36%"}, {"frequency_cm-1": 194, "symmetry": "Au (∥ b)", "relative_intensity": 100, "raman_active": false, "kinetic_energy": "S 81%", "motion": "stretches Ag–S"}, {"frequency_cm-1": 202, "symmetry": "Ag", "relative_intensity": null, "raman_active": true, "kinetic_energy": "S 100%"}, {"frequency_cm-1": 203, "symmetry": "Bu (⊥ b)", "relative_intensity": 63, "raman_active": false, "kinetic_energy": "S 88%", "motion": "stretches Ag–S"}, {"frequency_cm-1": 241, "symmetry": "Ag", "relative_intensity": null, "raman_active": true, "kinetic_energy": "S 97%", "motion": "stretches Ag–S"}, {"frequency_cm-1": 241, "symmetry": "Bg", "relative_intensity": null, "raman_active": true, "kinetic_energy": "S 86%", "motion": "stretches Ag–S"}, {"frequency_cm-1": 266, "symmetry": "Au (∥ b)", "relative_intensity": 0, "raman_active": false, "kinetic_energy": "S 96%", "motion": "stretches Ag–S"}, {"frequency_cm-1": 272, "symmetry": "Bu (⊥ b)", "relative_intensity": 39, "raman_active": false, "kinetic_energy": "S 76%, Ag 22%", "motion": "stretches Ag–S"}, {"frequency_cm-1": 275, "symmetry": "Bg", "relative_intensity": null, "raman_active": true, "kinetic_energy": "S 99%", "motion": "stretches Ag–S"}, {"frequency_cm-1": 288, "symmetry": "Ag", "relative_intensity": null, "raman_active": true, "kinetic_energy": "S 99%"}]}}, "structure": {"cell": {"a": 8.185, "b": 14.099, "c": 4.257, "beta": 115.2}, "sites": [["Ag", "2a", 0, 0, 0], ["Ag", "8j", 0.2313, 0.3207, 0.2184], ["La", "2d", 0, 0.5, 0.5], ["S", "4h", 0, 0.2929, 0.5], ["S", "4i", 0.2349, 0, 0.7881]], "relaxed_in": "r²SCAN", "starting_structure": "a calculated one from the Alexandria database"}, "ground_state": {"method": "r²SCAN", "program": "dft", "energy_above_hull_meV_per_atom": 56, "magnetic_order": "none"}, "notes_on_the_results": {"notes": ["No line or strength counts as a value, since the structure is unstable.", "The Born charges, as means over directions and each element's atoms, are 1.17 for Ag, 4.06 for La and −2.48 for S. A line's dipole needn't follow from the mean Born charges, since their principal values run from 0.25 to 1.60 for Ag, from 3.16 to 4.56 for La and from −2.91 to −1.65 for S.", "An imaginary frequency means that in r²SCAN the crystal would distort along that vibration. Moving the atoms along the vibration at 32i cm⁻¹ would lower the space group to Cm."]}, "run_times": {"this_property": ["r²SCAN DFPT Γ-point phonons, permittivity and Born charges with their ground state (10 atoms, 192 k-points, further k-points of its own for the field's response): 2.4 min on 16 vCPUs (Intel Xeon).", "r²SCAN DFPT Γ-point phonons with their ground state (10 atoms, 735 k-points): 4.1 min on 16 vCPUs (Intel Xeon).", "Together these used 1.7 vCPU-hours."]}}